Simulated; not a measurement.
{"formula": "Zr2CoCu", "space_group": "Amm2", "property": "Bader charges", "method": {"name": "r²SCAN, with Bader's analysis of the density", "program": "our DFT code", "known_error": "In our tests on over 100 crystals, our DFT code's and VASP's mean charges of an element differed by 0.01 e in the median, and by about 0.3 e at most, in perchlorates, where our DFT code's match a calculation with all the electrons."}, "notes": ["A Bader charge is not an oxidation state: in a salt it's usually smaller, and in an alloy it also counts how the atoms share the space.", "Our own script averages the atoms' charges, and gives any maximum of the density on a bond between two like atoms of a non-metal or metalloid to those atoms.", "Electrons between the atoms, as in an electride, count as an atom's unless the density has a maximum there.", "The remaining notes are on the crystal's structure and ground state.", "r²SCAN puts the magnetic metals Cr, Fe and Co too low in energy beside many of their compounds, so one that has been made can seem unstable, most of all where that element is among its competing phases.", "r²SCAN can give a metal moments that are too large, or that the real one lacks, and can choose the wrong order."], "caution": "The crystal's structure or ground state is in some doubt; see the notes after the results.", "structure": {"cell": {"a": 4.171, "b": 3.255, "c": 10.025}, "sites": [["Zr", "2a", 0, 0, 0], ["Zr", "2b", 0.5, 0, 0.28], ["Co", "2a", 0, 0, 0.7227], ["Cu", "2b", 0.5, 0, 0.5598]], "relaxed_in": "r²SCAN", "starting_structure": "a calculated one, made by putting other elements into a structure from the Materials Project or the Crystallography Open Database and relaxing it with the learned potential PET-OMat"}, "values": {"mean_charges_e": {"Zr": 1.38, "Co": -1.43, "Cu": -1.33}, "mean_basin_volumes_Å3": {"Zr": 15.2, "Co": 19.2, "Cu": 18.5}}, "ground_state": {"method": "r²SCAN", "program": "our DFT code", "energy_above_hull_meV_per_atom": 44, "magnetic_order": "antiferromagnetic"}, "notes_on_the_results": {"notes": ["The remaining notes are on the crystal's structure and ground state.", "Another structure of this formula, one from OQMD in space group P2_1/m, lies 5 meV per atom below the crystal."]}, "run_times": {"this_property": ["Our DFT code, r²SCAN single point with Bader charges (8 atoms, 1,536 k-points, spin-polarised): 71 s on 16 vCPUs (AMD EPYC)."]}}